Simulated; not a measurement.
{"formula": "SrLaAu4", "space_group": "Immm", "property": "plasma frequency and Fermi velocity", "method": {"name": "r²SCAN", "program": "The DFT code and BoltzTraP2 26.3.1", "known_error": "In our tests on 28 metals, its plasma frequencies missed the measured ones by 13% in the median and were mostly too high, most of all in the magnets Fe and FeSn, at 1.7 and 2.6 times the measured."}, "notes": ["BoltzTraP2 interpolated the bands from 1619 irreducible k-points. The sums over the Fermi surface are at 300 K, without spin–orbit coupling. The plasma frequency is Drude's, unscreened. All electrons are taken to have one mean free path λ, which isn't calculated. Correlations that make electrons heavier are left out."], "values": {"plasma_frequency_eV": 4.27, "rms_fermi_velocity_1e5_m_per_s": 5.06, "resistivity_times_mean_free_path_1e-16_ohm_m2": 16.2, "lowest_plasma_frequency_eV": 3.68, "highest_plasma_frequency_eV": 4.72, "resistivity_times_mean_free_path_along_best_axis_1e-16_ohm_m2": 13.6, "resistivity_times_mean_free_path_along_worst_axis_1e-16_ohm_m2": 20.0}, "structure": {"cell": {"a": 4.693, "b": 7.656, "c": 8.314}, "sites": [["Sr", "2a", 0, 0, 0], ["La", "2d", 0.5, 0, 0.5], ["Au", "8l", 0, 0.2329, 0.3343]], "relaxed_in": "r²SCAN", "starting_structure": "a calculated one from the Alexandria database"}, "ground_state": {"method": "r²SCAN", "program": "dft", "energy_above_hull_meV_per_atom": 7, "magnetic_order": "none"}, "notes_on_the_results": {"notes": ["The plasma frequency is 4.72 eV along a, 4.35 along c and 3.68 along b, with a root mean square of 4.27. On their own k-mesh, these sums have 0.68 states per eV and atom at the Fermi level.", "The resistivity times λ is 13.6 × 10⁻¹⁶ Ω m² along a, 16.2 along c and 20.0 along b, with a harmonic mean of 16.2."]}, "run_times": {"this_property": ["r²SCAN single point with band energies (6 atoms, 320 k-points, bands at 98 k-points): 16 s on 4 vCPUs (AMD EPYC).", "r²SCAN single point with band energies, 7 runs (6 atoms, 320 k-points): from 11 s (bands at 231 k-points) to 17 s (bands at 320 k-points) on 16 vCPUs (AMD EPYC), summing to 96 s.", "BoltzTraP2, band interpolation and Boltzmann transport, 4 runs (6 atoms, 4 bands): from 5 s (98 irreducible k-points) to 17 s (1,619 irreducible k-points) on 4 vCPUs (AMD EPYC), summing to 41 s.", "Together these used 29 vCPU-minutes."]}}